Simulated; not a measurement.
{"formula": "Sc4MgHf", "space_group": "P4/mmm", "property": "relaxed structure and formation energy", "method": {"name": "r²SCAN", "program": "dft", "known_error": "On alloys and other crystals with few anions or none in our tests, it missed measured formation enthalpies by 0.05 eV per atom and volumes by 1.5% on average. Its competing phases and elements may have used any of our builds. Put on one zero, their energies agreed within 0.13 meV per atom in nine of ten, but about one magnetic run in fifty ended in another state."}, "notes": ["A learned potential took the relaxation's first steps, and DFT finished it. No distortion of lower symmetry was looked for, except any that an order of spins or orbitals brings, so the crystal may be unstable against one.", "The values with spin–orbit coupling rest on a further run, with no atom moved and the spins started along c. All the others leave it out.", "The hull is built from a list of measured and predicted phases of these elements, in the same method. Most of those were relaxed by a learned potential and then loosely by DFT, which in a few left the potential's cell as it was.", "In our tests the cohesive energies of 22 transition metals missed by 0.4 eV per atom on average, and a compound carries its elements' errors in proportion.", "The states at the Fermi level are averaged over about 0.1 eV.", "A label such as Sc1 counts that element's sites, in the structure's order.", "The formation energy is relative to hcp Sc (ferromagnetic in r²SCAN, unlike the real metal; the moments lower that metal by about 40 meV per Sc atom), hcp Mg and hcp Hf.", "Our list of phases has no other structure of this formula, so none was compared.", "r²SCAN can give a metal moments that are too large, or that the real one lacks, and can choose the wrong order."], "structure": {"cell": {"a": 3.265, "c": 13.5}, "sites": [["Sc", "2g", 0, 0, 0.3379], ["Sc", "2h", 0.5, 0.5, 0.1661], ["Mg", "1a", 0, 0, 0], ["Hf", "1d", 0.5, 0.5, 0.5]], "relaxed_in": "r²SCAN", "before_relaxation": {"source": "a calculated one from the Alexandria database", "space_group": "P4/mmm", "cell": {"a": 3.223, "c": 13.646}, "sites": [["Sc", "2g", 0, 0, 0.339], ["Sc", "2h", 0.5, 0.5, 0.1652], ["Mg", "1a", 0, 0, 0], ["Hf", "1d", 0.5, 0.5, 0.5]]}}, "values": {"formation_energy_eV_per_atom": 0.036, "energy_above_hull_meV_per_atom": 52, "cohesive_energy_eV_per_atom": 3.99, "band_gap_eV": 0.0, "states_at_fermi_level_per_eV_per_atom": 0.68, "unenhanced_sommerfeld_coefficient_mJ_per_K2_per_mol_of_atoms": 1.61, "density_g_per_cm3": 4.42, "volume_Å3_per_atom": 23.98, "magnetic_order": "antiferromagnetic", "kind_of_order_is_decided_in_this_method": true, "net_moment_μB_per_formula_unit": 0.0, "formation_energy_with_spin_orbit_eV_per_atom": 0.034, "band_gap_with_spin_orbit_eV": 0.0, "states_at_fermi_level_with_spin_orbit_per_eV_per_atom": 0.66, "dimensions_of_bonding": 3, "is_polar": false, "nearest_neighbours_Å": {"Sc–Hf": 3.18, "Sc–Mg": 3.22}, "neighbours": {"Sc1": "4 Hf at 3.18 Å and 8 Sc (4 at 3.26 and 4 at 3.27 Å) [cuboctahedron]", "Sc2": "4 Mg at 3.22 Å and 8 Sc (4 at 3.26 and 4 at 3.27 Å) [cuboctahedron]", "Mg": "8 Sc at 3.22 Å and 4 Mg at 3.26 Å [cuboctahedron]", "Hf": "8 Sc at 3.18 Å and 4 Hf at 3.26 Å [cuboctahedron]"}, "lowest_mixture_of_other_formulas": [{"formula": "Sc", "share_of_atoms": 0.411}, {"formula": "Sc4Mg3", "space_group": "I4/mmm", "share_of_atoms": 0.389, "formation_energy_eV_per_atom": -0.036, "structure_is_from": "Alexandria"}, {"formula": "ScHf5", "space_group": "P-62m", "share_of_atoms": 0.2, "formation_energy_eV_per_atom": -0.006, "structure_is_from": "the Materials Project"}], "energy_above_that_mixture_meV_per_atom": 52}, "run_times": {"relaxation_and_ground_state": ["The learned potential PET-MAD, first guess at the structure, which DFT may not use (6 atoms): 10 s on 4 vCPUs (Intel Xeon).", "r²SCAN single point, 18 runs: from 7 s (6 atoms, 256 k-points, light settings) to 79 s (12 atoms, 128 k-points, spin-polarised, light settings) on 4 vCPUs, summing to 11 min.", "r²SCAN single point, 3 runs (spin-polarised, light settings): from 21 s (12 atoms, 128 k-points) to 38 s (24 atoms, 64 k-points) on 16 vCPUs (AMD EPYC), summing to 91 s.", "r²SCAN relaxation (6 atoms, 256 k-points, spin-polarised, 5 steps): 13 s on 16 vCPUs (AMD EPYC).", "r²SCAN single point, 2 runs (12 atoms, 128 k-points, spin-polarised, light settings): 80 s to 1.7 min each on 4 vCPUs (AMD EPYC).", "r²SCAN single point with band energies (6 atoms, 676 k-points, bands at 169 k-points, spin-polarised): 25 s on 16 vCPUs (AMD EPYC).", "r²SCAN single point with density of states (6 atoms, 243 k-points, 1,944-point k-mesh for the density of states, spin-polarised): 16 s on 16 vCPUs (AMD EPYC).", "r²SCAN+SOC single point with density of states (6 atoms, 243 k-points, 1,944-point k-mesh for the density of states): 32 s on 16 vCPUs (AMD EPYC).", "Together these used 1.7 vCPU-hours."]}}